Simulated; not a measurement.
{"formula": "SmPt4In", "space_group": "F-43m", "property": "surface energy and work function", "of": {"face": "(1 1 1)", "terminations": ["half a plane of In, with Pt at 0.54 Å beneath it as cut", "half a plane of In, with 3 Pt at 1.65 Å beneath it as cut"]}, "method": {"name": "r²SCAN on a slab", "program": "our DFT code", "known_error": "In our r²SCAN tests, work functions were 0.2 eV too low on average and up to 0.7 (37 faces of 16 crystals), and five elements' mean surface energies within 21% of measurement; compounds' are untested."}, "notes": ["The surface stress is rough: in our test on one face of a metal, it went from 0.8 to 1.9 N/m with the mesh and the thickness.", "The cut leaves half of one plane on each side, and a face that ends in a whole plane can have very different values.", "The cut breaks 23.8 Pt–In (3.16 Å), 11.9 Pt–Pt (2.68 Å), 11.9 Sm–Pt (3.16 Å) and 7.9 Sm–In (3.30 Å) bonds per nm², for the two new faces together.", "The slab's two sides differ, so its energy and stress are their means, and any pair of numbers is in the order of the terminations.", "The slab is bare and stoichiometric. A learned potential (PET-OMat) chose its cut and starting positions, from which r²SCAN relaxed it, with its middle held. A reconstruction may have been missed, and no other thickness was tried.", "The values leave out spin–orbit coupling.", "The remaining notes are on the crystal's structure and ground state.", "Sm is calculated as trivalent, with its 4f electrons held in the core, so their moment and levels are left out. Its PAW file is pslibrary's, regenerated with an added f projector that was set by agreement with VASP.", "The ground state's values with spin–orbit coupling are our DFT code's without it, plus the changes that VASP finds in r²SCAN, since our DFT code can't add it with our PAW files that hold 4f electrons in the core."], "structure": {"cell": {"a": 7.623}, "sites": [["Sm", "4a", 0, 0, 0], ["Pt", "16e", 0.6245, 0.6245, 0.6245], ["In", "4c", 0.25, 0.25, 0.25]], "relaxed_in": "r²SCAN", "starting_structure": "a calculated one from the Materials Project", "slab": {"atoms": 48, "thickness_A": 17.6, "surface_cell": {"a": 5.39, "b": 9.34, "gamma": 90.0}}}, "values": {"mean_surface_energy_J_per_m2": 1.39, "work_function_eV": [4.1, 4.53], "mean_tensile_surface_stress_averaged_over_directions_N_per_m": 1.7, "outer_atoms_move_out_from_slab_middle_A": [{"In": -0.01}, {"In": -0.23}]}, "ground_state": {"method": "r²SCAN", "program": "our DFT code", "energy_above_hull_meV_per_atom": 0, "magnetic_order_without_4f_moments": "none"}, "notes_on_the_results": {"notes": ["Another cut of this face gives 1.42 J/m², as the mean of its two sides."]}, "run_times": {"this_property": ["The learned potential PET-OMat, first guess at the structure, which DFT may not use (6 atoms): 7 s on 4 vCPUs (Intel Xeon).", "The learned potential PET-OMat, screening and relaxations of candidate slabs, 3 runs (at most 112 atoms): from 61 s (1 face) to 3.6 min (7 faces) on 16 vCPUs (AMD EPYC), summing to 6.3 min.", "Our DFT code, r²SCAN relaxation in a fixed cell, 6 runs (cell with vacuum): from 31 s (24 atoms, 49 k-points, 6 steps) to 3.4 min (60 atoms, 21 k-points, 6 steps) on 16 vCPUs (AMD EPYC), summing to 9.4 min.", "Our DFT code, r²SCAN single point, 9 runs: from 29 s (24 atoms, 121 k-points, cell with vacuum) to 3.5 min (60 atoms, 44 k-points, cell with vacuum) on 16 vCPUs (AMD EPYC), summing to 14 min.", "Our DFT code, r²SCAN single point, 2 runs (6 atoms): 77 s (1,815 k-points) and 2.6 min (2,200 k-points) on 4 vCPUs (AMD EPYC).", "Together these used 8.2 vCPU-hours.", "These runs were for 6 cuts of its faces together."]}}